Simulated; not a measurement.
{"material": "amorphous SiO₂/largely crystalline HfO₂ with an oxide layer of 50% Dy and 50% Y", "family": "dipole layers between amorphous silica and largely crystalline hafnia", "design": {"dopant": "Dy", "codopant": "Y", "share": 50}, "added_cations_1e14_per_cm2": {"Dy": 3.63, "Y": 3.63}, "method": "Learned potentials made this structure. NEP89 quenched the two films, and PET-MAD relaxed them, and then, with every mass set to 25 u, melted the middle of the stack at 5000 K, held it at 3200 K for 4.5 ps, cooled it to 1400 K in 9 ps and then to 100 K, and relaxed it. r²SCAN in our DFT code at 500 eV (PAW, Γ point, dipole correction) then relaxed it for up to 12 steps, towards 0.12 eV/Å. Atoms tagged 0 stayed where the potentials put them, and those tagged 2 moved as one body. The undoped stacks' and crystalline oxides' values were calculated beforehand in our DFT code, with the same PAW files. A threshold shift is the vacuum step of a blank, which is the same stack with a layer of HfO₂, less this stack's. The learned potential is poor for open 4f shells, so it melted Y in place of Dy, and only the DFT relaxation tells the two apart. There Dy is trivalent, with its 4f electrons held in the core, so their levels are left out of the gap.", "check_against_measurements": "This method missed its check: for six elements, differences between mean shifts were 0.32 V off, where 0.25 was allowed and predicting no change gives 0.44. That supports a large change's direction, and not its size. The other quantities are unchecked. Measured with Dy alone, in other stacks: about −0.25 V from a 1 nm cap, of which an unknown share reached the interface (Van Elshocht et al., Journal of Vacuum Science and Technology B 27, 209, 2009). Measured with Y alone, in other stacks: −0.14 V for 0.1 nm of its oxide, and −0.22 V for 0.7 nm (Zheng et al., IEEE Transactions on Electron Devices, 2022).", "limits": "There is no silicon channel, gate metal or fixed charge, and the layer was put at the interface by hand. The potentials have no explicit long-range electrostatics. PET-MAD's energies favour large dipoles more than r²SCAN's do, so it probably exaggerates differences between layers. The slab's free faces can set its gap. The melt's height is fixed by an assumed volume for each oxide, which the added thickness mostly repeats.", "note": "This is one small glass. Its step scatters from glass to glass by 0.6 to 1.2 V, depending on the layer, so only the mean of many is a prediction. A state's shares are as our DFT code divides it among the atoms, and another division would give other shares.", "caution": "Some of these results are doubtful; see the notes after them.", "zero_of_the_shifts": "The blank only adds HfO₂ to HfO₂, which should shift nothing, yet its vacuum step lies 0.26 ± 0.05 V from that of the stack with no layer, for an unknown cause. So the zero of these shifts is unsure by about that much, and those from the blank were mostly more negative than the measured ones.", "threshold_shift_of_all_cells_V": {"mean": -0.301, "standard_error": 0.07, "cells": 128, "mean_from_the_stack_with_no_layer": -0.036}, "r2SCAN": {"vacuum_step_hafnia_less_silica_eV": -1.629, "slab_gap_eV": 3.706, "highest_filled_state_shares": {"Si": 0.01, "O": 0.94, "Hf": 0.02, "Dy": 0.02, "Y": 0.02}, "lowest_empty_state_shares": {"Si": 0.0, "O": 0.4, "Hf": 0.6, "Dy": 0.0, "Y": 0.0}, "threshold_shift_V": 0.085, "largest_force_left_eV_per_angstrom": 0.659, "dopants": {"Dy": {"effective_coordination_number": 4.73, "oxygen_bond_angstrom": 2.228, "share_of_its_oxygens_on_Si": 0.5, "share_of_its_oxygens_on_Hf": 0.62}, "Y": {"effective_coordination_number": 5.49, "oxygen_bond_angstrom": 2.29, "share_of_its_oxygens_on_Si": 0.13, "share_of_its_oxygens_on_Hf": 0.83}}, "Si_O_Si_bridges": 43, "oxygens_on_one_Si": 10, "O_O_bonds": 0}, "structure_from_the_learned_potentials": {"cell_angstrom": [10.5, 10.5, 29.0], "elements": "Si O Si Si Si O O O O Si O O Si O O O O O Si O O Si O O Si Si O Si O Si O O O O Si O O Si O Si O O O Si Si O Si Si Si O Si O O O Si O O O O O O O O Si O O O O O Si O O Hf O Hf O O O O O O Hf O O O Hf Hf O Hf O O Hf Hf Hf O O Hf O Hf O O Hf Hf Hf O Hf O O O Hf O O Hf Hf Hf O O O O O O Hf O O Hf O O O O O O O O O O Hf O O Hf Hf O O O O O O O Dy Y O Y O Dy O O O O Dy Y Y O Dy O O", "tags": "00001001110001000001110011011001110110111000011011000011100110111100100022121212221221212222211121112112212222112212212112211122222111111211111111111111111111111111", "positions_angstrom": [[8.664, 9.329, 6.153], [10.185, 8.838, 6.092], [7.684, 6.596, 6.006], [7.259, 2.282, 8.432], [10.023, 0.091, 11.738], [2.057, 10.131, 6.074], [5.978, 1.662, 7.638], [2.505, 5.489, 10.962], [4.121, 6.989, 12.329], [2.824, 2.383, 9.01], [9.453, 3.037, 5.159], [3.985, 9.291, 7.549], [4.941, 5.082, 6.179], [7.015, 10.292, 11.686], [10.035, 4.465, 7.408], [1.264, 8.725, 8.138], [8.048, 9.364, 7.673], [1.68, 3.224, 8.205], [7.469, 8.053, 8.472], [3.478, 0.545, 12.58], [3.619, 7.386, 9.579], [2.358, 0.564, 11.413], [6.226, 5.941, 5.663], [8.746, 0.332, 5.542], [5.272, 4.396, 9.118], [3.877, 6.377, 10.894], [8.416, 2.32, 7.316], [7.454, 1.329, 11.35], [4.181, 3.218, 9.205], [5.539, 1.998, 6.092], [4.389, 0.881, 5.822], [10.346, 1.531, 16.073], [10.263, 9.838, 10.278], [7.502, 1.393, 9.717], [3.386, 0.126, 6.863], [2.431, 1.889, 10.49], [0.289, 5.017, 9.758], [2.026, 5.938, 6.026], [6.584, 2.377, 12.139], [6.535, 8.918, 11.045], [6.783, 3.778, 8.967], [6.88, 1.986, 5.17], [7.811, 8.13, 5.405], [4.512, 8.522, 8.85], [0.859, 4.606, 8.322], [4.556, 9.456, 14.396], [3.447, 0.102, 14.162], [1.22, 8.806, 6.516], [0.957, 5.947, 10.94], [5.136, 5.383, 10.405], [9.922, 4.499, 5.779], [8.8, 5.603, 5.384], [1.813, 5.718, 7.627], [5.887, 7.891, 8.332], [8.822, 8.778, 14.105], [10.464, 5.775, 12.164], [6.618, 7.737, 12.134], [4.932, 5.23, 7.783], [3.539, 5.602, 5.561], [2.333, 9.756, 10.405], [0.959, 0.628, 12.208], [0.9, 5.006, 5.263], [5.215, 9.307, 10.162], [1.056, 8.945, 9.757], [7.766, 8.181, 10.055], [9.462, 9.583, 12.866], [4.967, 3.49, 5.868], [1.839, 7.519, 5.773], [8.888, 7.24, 13.602], [8.409, 1.913, 5.745], [7.998, 6.759, 7.62], [3.024, 1.074, 8.107], [6.306, 5.276, 22.315], [7.418, 3.526, 22.025], [7.053, 0.03, 19.412], [10.139, 0.023, 21.827], [8.122, 4.067, 15.678], [7.748, 1.777, 23.839], [2.331, 6.386, 17.837], [4.939, 1.773, 23.791], [10.138, 3.519, 21.823], [3.642, 0.023, 23.414], [8.752, 9.171, 19.91], [2.17, 0.022, 22.022], [7.419, 0.028, 22.025], [9.215, 5.449, 14.59], [1.054, 1.773, 22.304], [5.12, 5.97, 18.772], [1.056, 8.773, 22.306], [2.498, 8.774, 23.836], [2.497, 1.776, 23.83], [8.894, 3.523, 23.412], [1.056, 5.272, 22.305], [8.599, 3.428, 19.894], [1.095, 1.568, 20.182], [3.529, 4.39, 19.812], [6.307, 8.777, 22.313], [8.019, 5.281, 20.408], [8.77, 7.074, 20.041], [8.583, 6.593, 16.183], [4.89, 0.026, 21.831], [5.48, 7.986, 18.5], [3.043, 6.358, 19.56], [8.893, 0.025, 23.414], [7.75, 5.274, 23.841], [0.778, 10.393, 16.149], [10.192, 1.774, 23.783], [4.94, 5.274, 23.789], [2.168, 7.023, 22.023], [6.304, 1.776, 22.314], [9.97, 7.019, 18.506], [2.315, 0.373, 17.502], [3.642, 7.022, 23.415], [3.64, 3.523, 23.414], [10.328, 10.395, 19.653], [10.137, 7.022, 21.823], [4.94, 8.773, 23.786], [5.639, 7.83, 16.529], [2.497, 5.273, 23.835], [9.788, 9.004, 15.434], [7.715, 10.058, 17.502], [8.896, 7.023, 23.414], [7.75, 8.779, 23.84], [1.225, 9.107, 20.234], [1.766, 3.385, 19.528], [7.451, 7.295, 18.464], [4.889, 7.024, 21.83], [10.192, 5.271, 23.78], [4.889, 3.523, 21.831], [2.169, 3.525, 22.018], [10.192, 8.768, 23.782], [3.712, 8.258, 19.443], [4.923, 3.284, 17.265], [6.298, 8.853, 20.246], [6.28, 1.856, 20.164], [8.871, 8.313, 17.252], [7.249, 3.674, 18.43], [7.418, 7.027, 22.03], [3.298, 2.112, 17.014], [5.184, 3.415, 19.202], [1.991, 10.11, 14.621], [0.443, 5.1, 15.291], [3.61, 2.015, 19.121], [10.168, 3.752, 18.797], [5.785, 5.389, 14.85], [1.937, 3.442, 17.532], [10.422, 9.588, 17.819], [5.996, 10.233, 15.935], [5.426, 7.432, 14.014], [9.05, 1.366, 11.693], [0.558, 5.382, 17.35], [7.324, 9.043, 14.622], [6.592, 3.417, 14.047], [8.766, 1.36, 19.356], [6.941, 1.618, 15.429], [1.269, 5.291, 20.211], [3.913, 1.32, 15.212], [8.455, 2.208, 16.778], [3.204, 10.33, 19.638], [6.607, 5.529, 16.842], [8.04, 4.746, 13.023], [8.381, 6.309, 11.666], [5.271, 10.236, 18.294], [0.828, 7.498, 10.424]]}, "structure_after_r2SCAN": {"cell_angstrom": [10.5, 10.5, 29.0], "elements": "Si O Si Si Si O O O O Si O O Si O O O O O Si O O Si O O Si Si O Si O Si O O O O Si O O Si O Si O O O Si Si O Si Si Si O Si O O O Si O O O O O O O O Si O O O O O Si O O Hf O Hf O O O O O O Hf O O O Hf Hf O Hf O O Hf Hf Hf O O Hf O Hf O O Hf Hf Hf O Hf O O O Hf O O Hf Hf Hf O O O O O O Hf O O Hf O O O O O O O O O O Hf O O Hf Hf O O O O O O O Dy Y O Y O Dy O O O O Dy Y Y O Dy O O", "tags": "00001001110001000001110011011001110110111000011011000011100110111100100022121212221221212222211121112112212222112212212112211122222111111211111111111111111111111111", "positions_angstrom": [[8.664, 9.329, 6.153], [10.185, 8.838, 6.092], [7.684, 6.596, 6.006], [7.259, 2.282, 8.432], [10.133, 0.122, 11.663], [2.057, 10.131, 6.074], [5.978, 1.662, 7.638], [2.521, 5.427, 10.834], [4.036, 6.973, 12.264], [2.828, 2.39, 8.991], [9.453, 3.037, 5.159], [3.985, 9.291, 7.549], [4.941, 5.082, 6.179], [7.124, 10.227, 11.647], [10.035, 4.465, 7.408], [1.264, 8.725, 8.138], [8.048, 9.364, 7.673], [1.68, 3.224, 8.205], [7.469, 8.053, 8.472], [3.7, 0.583, 12.326], [3.602, 7.37, 9.525], [2.436, 0.554, 11.333], [6.226, 5.941, 5.663], [8.746, 0.332, 5.542], [5.275, 4.387, 9.106], [3.866, 6.358, 10.822], [8.416, 2.32, 7.316], [7.524, 1.268, 11.299], [4.189, 3.209, 9.206], [5.539, 1.998, 6.092], [4.389, 0.881, 5.822], [10.76, 1.33, 15.533], [10.342, 9.898, 10.196], [7.566, 1.353, 9.672], [3.386, 0.126, 6.863], [2.376, 1.898, 10.446], [0.238, 5.071, 9.726], [2.026, 5.938, 6.026], [6.605, 2.298, 12.047], [6.555, 8.864, 11.065], [6.787, 3.771, 8.974], [6.88, 1.986, 5.17], [7.811, 8.13, 5.405], [4.512, 8.522, 8.85], [0.859, 4.606, 8.322], [5.163, 9.526, 13.934], [3.92, 0.041, 13.846], [1.22, 8.806, 6.516], [0.992, 5.925, 10.909], [5.156, 5.398, 10.377], [9.922, 4.499, 5.779], [8.8, 5.603, 5.384], [1.813, 5.718, 7.627], [5.887, 7.891, 8.332], [9.268, 8.608, 13.937], [10.57, 5.634, 12.161], [6.642, 7.649, 12.123], [4.932, 5.23, 7.783], [3.539, 5.602, 5.561], [2.4, 9.727, 10.353], [1.076, 0.59, 12.2], [0.9, 5.006, 5.263], [5.226, 9.257, 10.193], [1.096, 8.935, 9.745], [7.777, 8.148, 10.046], [9.577, 9.543, 12.708], [4.967, 3.49, 5.868], [1.839, 7.519, 5.773], [9.032, 7.142, 13.331], [8.409, 1.913, 5.745], [7.998, 6.759, 7.62], [3.024, 1.074, 8.107], [6.641, 5.312, 21.896], [7.753, 3.562, 21.606], [7.386, 0.054, 19.064], [10.474, 0.06, 21.408], [8.538, 3.948, 15.337], [8.083, 1.813, 23.42], [2.625, 6.37, 17.386], [5.274, 1.809, 23.372], [10.473, 3.555, 21.404], [3.977, 0.059, 22.995], [9.092, 9.201, 19.582], [2.504, 0.058, 21.603], [7.754, 0.064, 21.606], [9.622, 5.288, 14.157], [1.389, 1.809, 21.885], [5.521, 5.902, 18.422], [1.391, 8.809, 21.888], [2.832, 8.81, 23.418], [2.832, 1.812, 23.411], [9.229, 3.559, 22.993], [1.391, 5.308, 21.886], [8.88, 3.45, 19.488], [1.428, 1.588, 19.765], [3.787, 4.434, 19.361], [6.642, 8.813, 21.894], [8.316, 5.325, 19.971], [9.103, 7.13, 19.623], [9.163, 6.406, 15.884], [5.225, 0.062, 21.412], [5.789, 7.914, 18.147], [3.261, 6.384, 19.13], [9.228, 0.062, 22.995], [8.085, 5.31, 23.422], [1.249, 10.243, 15.765], [10.526, 1.81, 23.364], [5.275, 5.311, 23.371], [2.503, 7.059, 21.604], [6.638, 1.812, 21.895], [10.323, 7.084, 18.141], [2.668, 0.348, 17.165], [3.977, 7.058, 22.996], [3.975, 3.559, 22.995], [10.659, 10.416, 19.249], [10.472, 7.058, 21.404], [5.275, 8.809, 23.368], [5.781, 7.895, 16.183], [2.832, 5.309, 23.417], [10.486, 8.683, 15.049], [8.091, 10.132, 17.214], [9.231, 7.06, 22.996], [8.085, 8.816, 23.422], [1.565, 9.129, 19.819], [2.033, 3.412, 19.094], [7.802, 7.332, 17.974], [5.224, 7.06, 21.411], [10.527, 5.307, 23.361], [5.224, 3.56, 21.412], [2.504, 3.561, 21.6], [10.527, 8.805, 23.364], [4.02, 8.241, 19.041], [5.231, 3.294, 16.862], [6.649, 8.825, 19.838], [6.648, 1.928, 19.763], [9.204, 8.345, 16.785], [7.579, 3.681, 18.011], [7.753, 7.063, 21.611], [3.625, 2.117, 16.664], [5.486, 3.494, 18.791], [2.584, 9.827, 14.363], [0.831, 4.896, 14.878], [3.94, 2.056, 18.737], [10.453, 3.759, 18.368], [6.11, 5.353, 14.674], [2.226, 3.419, 17.118], [10.708, 9.628, 17.407], [6.345, 10.218, 15.707], [5.367, 7.277, 13.938], [9.123, 1.369, 11.661], [0.784, 5.412, 16.896], [8.03, 8.931, 14.934], [6.818, 3.339, 13.923], [9.124, 1.389, 18.963], [7.316, 1.561, 15.189], [1.533, 5.329, 19.797], [4.311, 1.26, 14.909], [8.949, 2.077, 16.415], [3.564, 10.348, 19.244], [7.147, 5.462, 16.55], [8.174, 4.625, 12.744], [8.38, 6.231, 11.486], [5.613, 10.262, 17.954], [0.832, 7.505, 10.476]]}, "notes_on_the_results": {"known_limit": "Where our DFT code holds a lanthanide's 4f shell in the core, it uses pslibrary's PAW files with an added f projector. That projector was set by agreement with VASP, so a repeat in VASP isn't wholly independent. "}, "run_times": ["melt and quench of 2 cells with the learned potential PET-MAD, 64 runs (164 atoms): 2,441 to 5,552 s each on 4 vCPUs (AMD EPYC, Intel Xeon).", "r²SCAN relaxation in our DFT code, 128 runs (164 atoms): 108 to 2,228 s each on 16 vCPUs (AMD EPYC, Intel Xeon).", "HSE06 single point in our DFT code, 4 runs (164 atoms): 458 to 1,429 s each on 16 vCPUs (AMD EPYC, Intel Xeon)."]}